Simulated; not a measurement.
{"formula": "ZnMnWO6", "space_group": "P4_2nm", "property": "lattice thermal conductivity", "of": {"temperature_K": 300}, "method": {"name": "the phonons' Boltzmann equation with three-phonon, four-phonon and isotope scattering but none by spins, and wave-like tunnelling between branches, on forces from r²SCAN+U", "program": "The DFT code, phono3py 4.13 and FourPhonon 1.3, with our own scripts for the force constants", "known_error": "In our test of r²SCAN near 300 K on 44 crystals that are bonded in three dimensions, it lay typically 13% above single crystals' measured values and 50% above polycrystals', and one in ten was off by a factor of 2. None of those was a metal or a magnet, or held hydrogen."}, "notes": ["The crystal is taken as perfectly ordered, and any mixing of its elements on one kind of site, as in a solid solution, would usually lower the conductivity, and greatly if their masses differ widely.", "The conductivity is a mean over directions, for the perfect lattice as it is at 0 K, whether or not that survives to this temperature.", "The force constants were fitted to the forces in 40 randomly displaced supercells, with Born charges found by perturbation theory with PBEsol+U, on the crystal as relaxed in that, with a U of 3.9 eV on Mn and 6.2 eV on W.", "The forces are those of the antiferromagnetic state that was calculated, at 0 K. Heat that the spins carry is left out, and so is their scattering of phonons. That scattering would lower the lattice's part, above all where the spins are disordered. In our test at 300 K, MnF₂, MnO and MnTe, and NiO and Fe₂O₃ with a U, came out at 0.7 to 1.4 times their measured conductivities, but Cr₂O₃ at 3.4 times.", "The strongest bonds set the cubic forces' share, which says little of a loosely held atom.", "The carriers' medians are weighted by the heat that each mode carries, and that of the free path needn't be the product of the other two. These medians follow whichever modes still carry the heat, so more scattering can raise them.", "Branches are counted from the lowest at each wavevector.", "The phonons' mesh has 405 wavevectors, and a listed mode's share of the heat is that of all its equivalent wavevectors together. The modes nearest Γ also stand for the longer waves that the mesh misses, so their shares, and those of the lowest frequencies, depend on the mesh.", "Tunnelling between branches is in the conductivity, and is left out of the shares of the heat and of the medians.", "The heat capacity and the diffusivity too are the vibrations' alone.", "Wavevectors q are in the reciprocal axes of the conventional cell.", "The values leave out spin–orbit coupling.", "The remaining notes are on the crystal's structure and ground state.", "In our tests on oxides, the gap in r²SCAN with a U missed measured ones by 0.5 eV on average, and was about as often too wide as too narrow.", "r²SCAN+U can choose the wrong magnetic order, or give one to a crystal that really has none."], "values": {"conductivity_W_per_m_K": 7.2, "conductivity_by_axis_W_per_m_K": {"a": 7.7, "b": 7.7, "c": 6.2}, "isotopically_pure_conductivity_W_per_m_K": 7.2, "conductivity_in_100_nm_grains_W_per_m_K": 4.6, "conductivity_by_axis_within_one_100_nm_grain_W_per_m_K": {"a": 5.1, "b": 5.1, "c": 3.7}, "frequency_below_which_heat_is_carried_in_100_nm_grains_cm-1": {"50%": 85, "90%": 238}, "percent_of_heat_by_the_lowest_three_branches_in_100_nm_grains": 61, "lattice_thermal_diffusivity_mm2_per_s": 2.4, "isochoric_heat_capacity_MJ_per_m3_K": 2.95, "heat_carriers": {"median_free_path_nm": 47, "median_speed_km_per_s": 3.4, "median_lifetime_ps": 13, "percent_of_heat_capacity_that_carries_half_the_heat": 0.58}, "frequency_below_which_heat_is_carried_cm-1": {"50%": 61, "90%": 167}, "percent_of_heat_by_frequency_cm-1": {"0 to 50": 34, "50 to 100": 43, "100 to 150": 11, "150 to 200": 4, "200 to 250": 2, "250 to 300": 1, "over 300": 4}, "percent_of_heat_by_branch": {"1": 33, "2": 19, "3": 22, "4": 5, "5": 7, "6": 2, "7 to 54": 13}, "modes_that_carry_the_most_heat": [{"branch": 1, "at": "q = (1/9, 0, 0)", "equivalent_wavevectors": 4, "frequency_cm-1": 30, "speed_km_per_s": 3.6, "lifetime_ps": 81, "percent_of_heat": 6.5}, {"branch": 3, "at": "q = (1/9, 0, 0)", "equivalent_wavevectors": 4, "frequency_cm-1": 50, "speed_km_per_s": 6.0, "lifetime_ps": 27, "percent_of_heat": 6.0}, {"branch": 3, "at": "q = (0, 0, 1/5)", "equivalent_wavevectors": 2, "frequency_cm-1": 57, "speed_km_per_s": 7.4, "lifetime_ps": 32, "percent_of_heat": 5.0}, {"branch": 1, "at": "q = (1/9, 0, 1/5)", "equivalent_wavevectors": 8, "frequency_cm-1": 39, "speed_km_per_s": 3.5, "lifetime_ps": 36, "percent_of_heat": 4.5}, {"branch": 3, "at": "q = (1/9, 0, 1/5)", "equivalent_wavevectors": 8, "frequency_cm-1": 74, "speed_km_per_s": 6.0, "lifetime_ps": 10, "percent_of_heat": 3.8}, {"branch": 1, "at": "q = (1/9, 1/9, 0)", "equivalent_wavevectors": 4, "frequency_cm-1": 29, "speed_km_per_s": 2.6, "lifetime_ps": 85, "percent_of_heat": 3.1}, {"branch": 1, "at": "q = (2/9, 1/9, 0)", "equivalent_wavevectors": 8, "frequency_cm-1": 60, "speed_km_per_s": 4.9, "lifetime_ps": 15, "percent_of_heat": 2.9}, {"branch": 2, "at": "q = (1/9, 0, 1/5)", "equivalent_wavevectors": 8, "frequency_cm-1": 48, "speed_km_per_s": 4.4, "lifetime_ps": 14, "percent_of_heat": 2.8}], "heat_capacity_weighted_anharmonic_linewidth_percent_of_frequency": 2.2, "cubic_forces_at_classical_thermal_displacements_percent_of_harmonic": 14, "four_phonon_percent_of_heat_carrying_phonons_scattering": 8, "tunnelling_percent_of_conductivity": 8}, "structure": {"cell": {"a": 4.592, "c": 8.86}, "sites": [["Zn", "2a", 0, 0, 0], ["Mn", "2a", 0, 0, 0.3295], ["W", "2a", 0, 0, 0.6675], ["O", "4c", 0.1846, 0.1846, 0.4955], ["O", "4c", 0.2036, 0.2036, 0.1749], ["O", "4c", 0.2096, 0.2096, 0.8156]], "relaxed_in": "r²SCAN+U (U = 1.7 eV on Mn and 3 eV on W)", "starting_structure": "a calculated one from the Alexandria database"}, "ground_state": {"method": "r²SCAN+U", "program": "dft", "energy_above_hull_meV_per_atom": 59, "magnetic_order": "antiferromagnetic"}, "notes_on_the_results": {"notes": ["The conductivity would be 8% higher without four-phonon scattering, and unchanged in the relaxation-time approximation.", "Our own correction for the longest sound waves, which phono3py's mesh samples poorly, gives 17% of the conductivity.", "The grains' walls are taken to scatter every phonon. The conductivity in grains includes 0.54 W/(m K) of tunnelling, which was calculated again with the walls' scattering added to the modes' widths. The values by axis within one grain include tunnelling.", "Tunnelling isn't calculated again for the mean values without four-phonon scattering and with one isotope of each element, but is held at 0.54 W/(m K).", "By the fitted force constants, the lowest optical mode at Γ is 71 cm⁻¹, moving the atoms mostly perpendicular to c, with 64% of its kinetic energy on W and 23% on Zn; and the lowest mode of the waves that double the cell, at Z, is 56 cm⁻¹, moving the atoms mostly perpendicular to c, with 50% of its kinetic energy on W, 24% on Zn, 15% on O and 11% on Mn. A mode can be low because its atoms are heavy, so these shares needn't show which atom is held most loosely.", "A separate calculation of its harmonic spectrum, by frozen waves, found no imaginary mode at its own wavevectors."]}, "run_times": {"this_property": ["Drawing of randomly displaced supercells: 3 s on 4 vCPUs (AMD EPYC).", "r²SCAN+U single point, 44 runs (spin-polarised): from 36 s (108 atoms, 2×2×2 k-mesh) to 5.0 min (180 atoms, 12 k-points) on 16 vCPUs, summing to 68 min.", "PBEsol+U single point (36 atoms, 32 k-points, spin-polarised): 20 s on 4 vCPUs (AMD EPYC).", "PBEsol+U single point (36 atoms, 147 k-points, spin-polarised): 22 s on 16 vCPUs (AMD EPYC).", "PBEsol+U relaxation (36 atoms, 32 k-points, spin-polarised, 5 steps): 23 s on 16 vCPUs (AMD EPYC).", "PBEsol+U single point with band energies, 2 runs (36 atoms, 147 k-points, spin-polarised): 20 s (bands at 3 k-points) and 41 s (bands at 39 k-points) on 16 vCPUs (AMD EPYC).", "PBEsol+U DFPT permittivity and Born charges with their ground state (36 atoms, 75 k-points, further k-points of its own for the field's response, spin-polarised): 1.7 min on 16 vCPUs (AMD EPYC).", "phono3py and FourPhonon, phonon Boltzmann transport with three-phonon scattering and randomly sampled four-phonon processes, after a fit of force constants to given forces (18 atoms, 405 three-phonon q-points): 3.0 min on 16 vCPUs (Intel Xeon).", "Together these used 20 vCPU-hours."]}}